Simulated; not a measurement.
{"formula": "YZnPO", "space_group": "R-3m", "property": "lattice thermal conductivity", "of": {"temperature_K": 600}, "method": {"name": "the phonons' Boltzmann equation with three-phonon, four-phonon and isotope scattering, and wave-like tunnelling between branches, on forces from r²SCAN", "program": "The DFT code, phono3py 4.13 and FourPhonon 1.3, with our own scripts for the force constants", "known_error": "In our test of r²SCAN near 300 K on 7 crystals with such strongly damped phonons, it was typically a factor of 1.4 from the measured value, and mostly too low."}, "notes": ["The crystal is taken as perfectly ordered, and any mixing of its elements on one kind of site, as in a solid solution, would usually lower the conductivity, and greatly if their masses differ widely.", "The conductivity is a mean over directions, for the perfect lattice as it is at 0 K, whether or not that survives to this temperature.", "The force constants were fitted to the forces in 108 randomly displaced supercells, with Born charges found by perturbation theory with r²SCAN.", "The strongest bonds set the cubic forces' share, which says little of a loosely held atom.", "The carriers' medians are weighted by the heat that each mode carries, and that of the free path needn't be the product of the other two. These medians follow whichever modes still carry the heat, so more scattering can raise them.", "Branches are counted from the lowest at each wavevector.", "The phonons' mesh has 1,521 wavevectors, and a listed mode's share of the heat is that of all its equivalent wavevectors together. The modes nearest Γ also stand for the longer waves that the mesh misses, so their shares, and those of the lowest frequencies, depend on the mesh.", "Tunnelling between branches is in the conductivity, and is left out of the shares of the heat and of the medians.", "The grains' walls are taken to scatter every phonon. The values by axis within one grain have the bulk crystal's tunnelling.", "Wavevectors q are in the reciprocal axes of the conventional cell.", "The remaining notes are on the crystal's structure and ground state.", "The gap in r²SCAN is typically 20 to 30% too narrow, by our tests."], "caution": "Some of these results are doubtful; see the notes after them.", "structure": {"cell": {"a": 3.875, "c": 30.299}, "sites": [["Y", "6c", 0, 0, 0.1203], ["Zn", "6c", 0, 0, 0.3037], ["P", "6c", 0, 0, 0.3877], ["O", "6c", 0, 0, 0.1945]], "relaxed_in": "r²SCAN", "starting_structure": "a calculated one from the Materials Project"}, "values": {"conductivity_W_per_m_K": 4.0, "conductivity_by_axis_W_per_m_K": {"a": 4.6, "b": 4.6, "c": 2.9}, "isotopically_pure_conductivity_W_per_m_K": 4.1, "conductivity_in_100_nm_grains_W_per_m_K": 2.8, "conductivity_by_axis_within_one_100_nm_grain_W_per_m_K": {"a": 3.3, "b": 3.3, "c": 1.9}, "frequency_below_which_heat_is_carried_in_100_nm_grains_cm-1": {"50%": 81, "90%": 156}, "percent_of_heat_by_the_lowest_three_branches_in_100_nm_grains": 64, "lattice_thermal_diffusivity_mm2_per_s": 1.7, "isochoric_heat_capacity_MJ_per_m3_K": 2.43, "heat_carriers": {"median_free_path_nm": 30, "median_speed_km_per_s": 3.2, "median_lifetime_ps": 8.5, "percent_of_heat_capacity_that_carries_half_the_heat": 0.6}, "frequency_below_which_heat_is_carried_cm-1": {"50%": 59, "90%": 137}, "percent_of_heat_by_frequency_cm-1": {"0 to 40": 24, "40 to 60": 25, "60 to 80": 13, "80 to 100": 15, "100 to 120": 8, "120 to 140": 5, "140 to 160": 3, "160 to 180": 2, "over 180": 5}, "percent_of_heat_by_branch": {"1": 23, "2": 26, "3": 25, "4": 6, "5": 6, "6": 3, "7 to 24": 11}, "modes_that_carry_the_most_heat": [{"branch": 3, "at": "q = (1/13, 0, 0)", "equivalent_wavevectors": 6, "frequency_cm-1": 47, "speed_km_per_s": 6.1, "lifetime_ps": 18, "percent_of_heat": 4.9}, {"branch": 3, "at": "q = (0, 1/13, 1/3)", "equivalent_wavevectors": 6, "frequency_cm-1": 52, "speed_km_per_s": 6.0, "lifetime_ps": 19, "percent_of_heat": 4.1}, {"branch": 1, "at": "q = (1/13, 0, 1/3)", "equivalent_wavevectors": 6, "frequency_cm-1": 29, "speed_km_per_s": 3.3, "lifetime_ps": 61, "percent_of_heat": 4.0}, {"branch": 2, "at": "q = (1/13, 0, 0)", "equivalent_wavevectors": 6, "frequency_cm-1": 26, "speed_km_per_s": 3.2, "lifetime_ps": 48, "percent_of_heat": 3.7}, {"branch": 3, "at": "q = (0, 0, 1/3)", "equivalent_wavevectors": 2, "frequency_cm-1": 23, "speed_km_per_s": 6.2, "lifetime_ps": 64, "percent_of_heat": 2.4}, {"branch": 3, "at": "q = (1/13, 0, 1/3)", "equivalent_wavevectors": 6, "frequency_cm-1": 50, "speed_km_per_s": 5.8, "lifetime_ps": 11, "percent_of_heat": 2.2}, {"branch": 2, "at": "q = (1/13, 0, 1/3)", "equivalent_wavevectors": 6, "frequency_cm-1": 30, "speed_km_per_s": 3.5, "lifetime_ps": 29, "percent_of_heat": 2.1}, {"branch": 1, "at": "q = (1/13, 0, 0)", "equivalent_wavevectors": 6, "frequency_cm-1": 25, "speed_km_per_s": 3.4, "lifetime_ps": 25, "percent_of_heat": 2.1}], "heat_capacity_weighted_anharmonic_linewidth_percent_of_frequency": 4.5, "cubic_forces_at_classical_thermal_displacements_percent_of_harmonic": 25, "four_phonon_percent_of_heat_carrying_phonons_scattering": 14, "tunnelling_percent_of_conductivity": 7}, "ground_state": {"method": "r²SCAN", "program": "dft", "energy_above_hull_meV_per_atom": 0, "magnetic_order": "none"}, "notes_on_the_results": {"notes": ["The conductivity would be 16% higher without four-phonon scattering, and 1% lower in the relaxation-time approximation.", "Our own correction for the longest sound waves, which phono3py's mesh samples poorly, gives 11% of the conductivity.", "Tunnelling isn't calculated again for the mean values without four-phonon scattering, with one isotope of each element and in grains, but is held at 0.28 W/(m K).", "By the fitted force constants, the lowest optical mode at Γ is 86 cm⁻¹, moving the atoms mostly perpendicular to c, with 63% of its kinetic energy on Zn, 25% on P and 12% on Y; and the lowest mode of the waves that double the cell, at q = (0, 0, 3/2), is 44 cm⁻¹, moving the atoms mostly perpendicular to c, with 63% of its kinetic energy on Y and 18% on Zn.", "At 600 K its phonons are strongly damped. Heat then also shifts their frequencies, which is left out, and can change the value by a third or more.", "A separate calculation of its harmonic spectrum, by frozen waves, found no imaginary mode at its own wavevectors.", "The remaining notes are on the crystal's structure and ground state.", "Learned potentials relaxed some other structures of this formula and put them higher, and DFT didn't calculate them, so one may still be lower."]}, "run_times": {"this_property": ["Drawing of randomly displaced supercells: 1 s on 4 vCPUs (Intel Xeon).", "r²SCAN single point, 58 runs: from 12 s (24 atoms, 18 k-points) to 27 s (32 atoms, 15 k-points) on 4 vCPUs (AMD EPYC), summing to 20 min.", "r²SCAN single point, 54 runs: from 7 s (40 atoms, 12 k-points) to 26 s (40 atoms, 36 k-points) on 16 vCPUs (AMD EPYC), summing to 11 min.", "r²SCAN DFPT permittivity and Born charges with their ground state (8 atoms, 121 k-points, further k-points of its own for the field's response): 18 s on 16 vCPUs (AMD EPYC).", "phono3py and FourPhonon, phonon Boltzmann transport with three-phonon scattering and randomly sampled four-phonon processes, after a fit of force constants to given forces (8 atoms, 1,521 three-phonon q-points): 4.0 min on 16 vCPUs (AMD EPYC).", "Together these used 5.4 vCPU-hours."]}}